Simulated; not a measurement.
{"material": "amorphous Zr₇₀Si₁₆Ta₁₄", "family": "amorphous metals", "design": {"base": "Zr", "second": "Si", "second_percent": 16, "third": "Ta", "third_percent": 14, "fourth": null, "fourth_percent": 0}, "nominal_atomic_percent": {"Si": 16.0, "Ta": 14.0, "Zr": 70.0}, "method": "One cell of this glass, which learned potentials quenched from the melt and DFT then relaxed. One cell's values scatter about the glass's. So fast a quench leaves more disorder than a real glass has, and the composition may really crystallise or unmix. VASP then calculated the cells in r²SCAN at one k-point, without spin. A cell counts as relaxed if no force is over 0.15 eV/Å. For the moduli, our DFT code relaxed the atoms of this cell further, to a tolerance of 0.01 eV/Å, in r²SCAN at one k-point, at VASP's volume and with spin treated as in VASP. No atom moved by more than 0.08 Å. Our DFT code then relaxed the atoms again under each of six strains, at ±1%. A cell gives no moduli if an atom then moves by over 0.15 Å. One k-point is coarse for a metal, so a finer mesh could move the moduli either way. The moduli are Voigt's averages, an upper bound. Neighbours are counted within the mean of their solid-angle shells, and their means are over the atoms. The mean bond length averages each kind of bond's median. The formation energy is from the elements' crystals and molecules, whose runs had their own cutoff and k-meshes, with no correction.", "check_against_measurements": {"summary": "Against measurements on amorphous metals, this method's mean error, and its root-mean-square error in a change, were: density 3% high and 9% (31 cases); Young's modulus 9% low and 17% (58 cases, and 2 with no value). Over amorphous materials of all sorts, they were 1% high and 2% for 50 bond lengths, and 1% high and 13% for 53 coordination numbers. No formation energy or thermal conductivity was compared. Magnetisations were compared almost only for alloys rich in Fe, Co and Ni. The spins start parallel, so a dilute alloy can keep a moment here and really be no ferromagnet, as Co₄₅Y₅₅ did, with 0.12 T. Moduli for which DFT relaxed the atoms under strain, as here, weren't compared with measurements. In those that were, a learned potential proposed how the atoms shift, which relaxes them less fully, and so gives stiffer values. So this record's method is probably further below measured moduli, on average, than that comparison shows.", "properties": {"density": {"bar": "missed, with an error in a change of 9%, against a bar of 5.5% and 80% for predicting no change", "least_change_taken_as_resolved": "10%"}, "Young's modulus": {"bar": "unchecked", "least_change_taken_as_resolved": "22%"}}}, "atoms_in_the_cell": {"Si": 16, "Ta": 14, "Zr": 70}, "density_g_per_cm3": 7.406, "youngs_modulus_gpa": 87.624, "mean_coordination": 12.24, "mean_bond_length_angstrom": 3.106, "formation_energy_ev_per_atom": -0.197, "bulk_modulus_gpa": 109.24, "shear_modulus_gpa": 32.066, "failures": [], "structure_from_the_learned_potential": {"cubic_cell_side_angstrom": 12.81, "positions_angstrom": {"Si": [[5.95, 7.274, 10.024], [3.03, 6.139, 6.311], [8.073, 10.669, 6.391], [10.935, 8.425, 5.87], [7.269, 5.832, 6.418], [0.043, 4.78, 3.696], [6.065, 2.339, 11.479], [3.395, 9.099, 11.231], [12.79, 12.223, 2.464], [1.113, 8.165, 3.201], [4.738, 9.712, 7.108], [12.102, 3.53, 0.183], [3.69, 3.267, 7.644], [9.275, 12.763, 11.935], [12.221, 4.292, 7.456], [7.253, 11.251, 2.305]], "Ta": [[9.1, 2.306, 3.116], [4.019, 8.267, 2.797], [7.663, 3.663, 0.997], [8.108, 5.036, 3.874], [6.262, 2.678, 3.276], [3.53, 11.672, 5.814], [9.835, 3.405, 8.169], [10.484, 4.505, 2.115], [11.124, 7.493, 12.368], [1.328, 2.496, 8.411], [9.931, 5.983, 6.688], [9.963, 2.15, 0.457], [3.559, 6.423, 10.857], [4.725, 2.605, 0.802]], "Zr": [[0.19, 6.531, 5.867], [8.746, 0.693, 7.447], [10.777, 0.428, 9.616], [6.229, 5.019, 11.531], [12.146, 0.409, 12.562], [8.208, 5.57, 9.083], [7.615, 0.093, 4.457], [8.392, 8.018, 11.088], [3.609, 3.328, 10.415], [8.394, 6.447, 1.163], [10.999, 7.13, 3.449], [7.878, 3.131, 5.987], [3.454, 7.893, 8.504], [4.733, 0.093, 2.968], [11.965, 3.12, 10.218], [7.031, 8.355, 7.771], [7.501, 10.653, 12.443], [0.799, 8.247, 10.671], [2.358, 10.672, 2.947], [10.764, 11.101, 6.935], [11.458, 6.104, 9.402], [2.235, 8.08, 0.618], [10.834, 3.777, 5.071], [10.919, 0.26, 4.592], [8.668, 2.563, 10.767], [9.989, 4.951, 11.914], [2.557, 8.851, 5.544], [5.118, 5.475, 8.241], [4.636, 10.521, 0.832], [6.785, 8.525, 2.523], [3.049, 2.998, 3.002], [1.582, 10.936, 12.197], [5.262, 7.35, 5.32], [1.613, 0.616, 4.45], [10.576, 10.314, 11.739], [8.632, 10.819, 9.22], [10.205, 8.43, 8.582], [8.347, 7.966, 5.042], [1.764, 5.344, 8.561], [1.265, 0.509, 10.267], [2.604, 5.918, 3.658], [9.468, 9.11, 1.384], [11.855, 1.588, 6.984], [12.456, 2.221, 2.577], [0.774, 5.299, 11.397], [1.769, 2.624, 12.633], [2.364, 0.413, 1.302], [12.398, 9.612, 1.392], [5.831, 10.29, 4.633], [0.357, 9.013, 7.593], [9.978, 12.243, 1.767], [3.322, 5.201, 0.512], [9.477, 10.382, 4.059], [5.559, 5.505, 2.332], [12.431, 10.802, 9.593], [4.264, 0.166, 11.546], [7.021, 0.085, 10.284], [5.622, 10.06, 10.057], [7.153, 0.807, 0.829], [0.179, 5.953, 1.346], [12.596, 10.178, 4.566], [6.066, 12.015, 7.52], [5.496, 7.819, 12.737], [0.908, 12.109, 7.091], [4.815, 1.486, 5.72], [1.581, 3.603, 5.745], [5.004, 4.373, 5.321], [3.637, 0.645, 8.393], [2.7, 10.679, 8.978], [6.274, 2.649, 8.671]]}}, "structure_relaxed_by_dft": {"cubic_cell_side_angstrom": 12.807, "positions_angstrom": {"Si": [[6.116, 7.297, 9.857], [3.023, 6.154, 6.309], [8.113, 11.165, 6.357], [10.642, 8.371, 5.943], [7.315, 5.853, 6.439], [0.069, 4.775, 3.714], [6.105, 2.386, 11.476], [3.371, 9.062, 11.178], [12.623, 12.273, 2.617], [1.148, 8.291, 3.216], [4.86, 9.615, 7.141], [12.04, 3.478, 0.148], [3.706, 3.207, 7.656], [9.253, 12.702, 12.0], [12.369, 4.153, 7.397], [7.091, 11.372, 2.336]], "Ta": [[9.047, 2.324, 3.104], [3.984, 8.429, 2.897], [7.689, 3.737, 0.937], [8.048, 4.888, 3.827], [6.169, 2.767, 3.203], [3.511, 11.672, 6.012], [9.955, 3.453, 8.198], [10.485, 4.547, 2.068], [11.205, 7.409, 12.321], [1.402, 2.052, 7.977], [9.98, 5.976, 6.786], [9.903, 2.127, 0.476], [3.664, 6.424, 10.785], [4.686, 2.61, 0.766]], "Zr": [[0.21, 6.494, 5.965], [8.727, 0.793, 7.621], [10.876, 0.457, 9.655], [6.244, 5.079, 11.479], [12.12, 0.333, 12.62], [8.251, 5.575, 9.089], [7.384, 0.249, 4.417], [8.42, 8.065, 11.152], [3.611, 3.259, 10.472], [8.404, 6.461, 1.123], [11.345, 7.155, 3.445], [7.885, 3.126, 6.038], [3.402, 7.823, 8.479], [4.574, 0.271, 2.913], [12.242, 3.084, 10.078], [7.446, 8.493, 7.451], [7.504, 10.577, 12.531], [0.806, 8.271, 10.625], [2.28, 10.8, 3.099], [10.677, 10.948, 7.135], [11.641, 5.975, 9.325], [2.286, 8.08, 0.604], [10.829, 3.785, 5.083], [10.53, 0.199, 4.729], [8.695, 2.502, 10.674], [9.978, 4.867, 11.811], [2.566, 8.9, 5.636], [5.139, 5.422, 8.213], [4.617, 10.551, 0.86], [6.77, 8.646, 2.298], [2.92, 3.091, 2.967], [1.742, 11.042, 12.055], [5.297, 7.411, 5.324], [1.534, 0.698, 4.524], [10.571, 10.265, 11.753], [8.674, 10.854, 9.288], [10.358, 8.353, 8.899], [8.39, 7.452, 4.475], [1.818, 5.122, 8.582], [1.334, 0.628, 10.348], [2.565, 6.012, 3.643], [9.719, 8.971, 1.453], [11.786, 1.479, 6.845], [12.287, 2.197, 2.638], [0.73, 5.349, 11.455], [1.767, 2.723, 12.761], [2.172, 0.428, 1.374], [12.55, 9.769, 1.289], [5.756, 10.34, 4.636], [0.247, 9.006, 7.532], [9.902, 12.204, 1.879], [3.409, 5.231, 0.398], [9.112, 10.163, 4.137], [5.543, 5.652, 2.315], [12.482, 10.852, 9.662], [4.28, 0.251, 11.746], [6.935, 12.806, 10.371], [5.617, 9.997, 10.077], [7.124, 0.887, 0.867], [0.321, 5.823, 1.304], [12.279, 10.097, 4.494], [5.998, 12.092, 7.576], [5.486, 7.865, 12.631], [0.803, 11.934, 6.974], [4.645, 1.517, 5.722], [1.71, 3.652, 5.644], [5.061, 4.454, 5.27], [3.759, 0.6, 8.616], [2.695, 10.603, 8.934], [6.262, 2.586, 8.665]]}}, "run_times": ["tight r²SCAN relaxation in our DFT code, 6 runs (100 atoms): 33 to 121 s each on 16 vCPUs (AMD EPYC).", "r²SCAN relaxations in our DFT code at a strain of each sign, 21 runs (100 atoms): 56 to 100 s each on 16 vCPUs (AMD EPYC, Intel Xeon)."]}